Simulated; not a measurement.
{"formula": "Ti4Pd3Zn2", "space_group": "P-3m1", "property": "optical response and colour of a metal", "method": {"name": "r²SCAN", "program": "dft", "known_error": "In our tests on 21 metals, its reflectance near 633 nm missed the measured one by 4 percentage points in the median, but by 19 to 28 in copper, TiN and AuAl₂, and in an earlier test by 38 in VN."}, "notes": ["The spectrum is that of independent particles, without local fields or spin–orbit coupling. The free electrons' damping isn't calculated, but taken as 0.1 eV. The transitions between bands are smeared by 0.1 eV, and their lifetimes, which would smooth peaks and dips, are left out.", "A reflectance is a flat surface's at normal incidence, and the colour is that of its mirror reflection in daylight. They and ε are means over polarisations. The film is free-standing and has that mean ε, and the sunlight is AM1.5G. The sphere is far smaller than the wavelength, and a value for a range is a mean over photon energy.", "These are the figures of the magnetic order that is given, and can change much with that order. The plasma energy and colour can be far off if the moments are false.", "The lowest plasmon is taken as the first energy at which ε₁ rises through zero with an ε₂ under 2, or under 5 if that zero is sharp. The strongest peak of energy loss can lie far higher. Over 8 eV ε₁ often grazes zero, so the plasmon can be many eV wide, and another zero could have counted. Its energy hasn't been tested against measurement.", "The remaining notes are on the crystal's structure and ground state.", "r²SCAN can give a metal moments that are too large, or that the real one lacks, and can choose the wrong order."], "structure": {"cell": {"a": 4.483, "c": 7.994}, "sites": [["Ti", "2c", 0, 0, 0.3332], ["Ti", "2d", "1/3", "2/3", 0.0964], ["Pd", "1a", 0, 0, 0], ["Pd", "2d", "1/3", "2/3", 0.4179], ["Zn", "2d", "1/3", "2/3", 0.7493]], "relaxed_in": "r²SCAN", "starting_structure": "a calculated one from the Alexandria database"}, "values": {"unscreened_plasma_energy_of_free_electrons_eV": 2.62, "least_unscreened_plasma_energy_over_polarisations_eV": 2.33, "polarisation_of_plasmon_and_onset": "along c", "lowest_plasmon_eV": 13.42, "interband_onset_eV": null, "reflectance_percent": {"450 nm": 49, "550 nm": 50, "633 nm": 56, "650 nm": 57}, "permittivity_at_633_nm": {"ε1": -2.6, "ε2": 19}, "interband_ε2": {"0.5 eV": 73, "0.75 eV": 62, "1 eV": 45, "1.25 eV": 30, "1.5 eV": 27, "2 eV": 18, "3 eV": 12, "5 eV": 11}, "plasmonic_quality_−ε1/ε2_at_633_nm": 0.14, "colour_CIELAB": {"L*": 77, "a*": 3, "b*": 3, "C*": 4}, "sunlight_absorbed_by_an_opaque_piece_percent": 43, "daylight_through_a_10_nm_film_percent": 27, "width_of_hyperbolic_range_eV": 0.0, "absorption_of_a_small_sphere_in_water_um2_per_um3": {"400 to 700 nm": 17, "700 to 1350 nm": 4.7}, "mean_interband_ε2_from_800_to_2500_nm": 45}, "ground_state": {"method": "r²SCAN", "program": "dft", "energy_above_hull_meV_per_atom": 89, "magnetic_order": "ferromagnetic"}, "notes_on_the_results": {"notes": ["The free electrons' plasma energy is 2.62 eV (2.3 across c and 3.1 along c). The plasmon is given for light polarised along c, where the crystal conducts best. That polarisation's ε₁ first rises through zero at 0.36 eV, but with an ε₂ of 119 that is too damped to count as a plasmon. The lowest zero that is sharp, or has little loss, is the plasmon at 13.42 eV.", "For light polarised along c, the ε₂ of the transitions between bands is already over 1 at 0.3 eV, the lowest energy that is looked at, so no onset is given. A clear window, in which it stays under 1 just above the plasmon, is looked for only where the plasmon lies under 5 eV.", "The absorption of a small sphere of it in water has no strong, clear peak between 0.5 and 5 eV, but rises to 47 μm² per μm³ by 5 eV. The sphere's plasmon needs ε₁ near −3.5 and a small ε₂.", "From 2.87 eV to 3.77 eV, ε₁ is negative for one polarisation and positive for another, and that is the widest of several such stretches. But to count as hyperbolic it has to be larger in size than ε₂ in both, and no such range is 0.05 eV wide. Within that stretch it comes nearest at 3.60 eV, where ε is 3.7 + 11i across c and −1.3 + 11i along c."]}, "run_times": {"this_property": ["r²SCAN single point with independent-particle optics (9 atoms, 1,152 k-points, 143 bands, k·p interpolation between the k-points, spin-polarised): 3.6 min on 16 vCPUs (Intel Xeon)."]}}